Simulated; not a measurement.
{"formula": "Rb2U3IrO12", "space_group": "R-3m", "property": "relaxed structure and formation energy", "method": {"name": "r²SCAN", "program": "The DFT code, and the DFT code for spin–orbit coupling, in r²SCAN's locally collinear form", "known_error": "On compounds of Pa to Cm in our tests, with or without rVV10, it missed over 50 measured formation enthalpies by 0.07 to 0.08 eV per atom and 147 volumes by 2.2% on average. Its competing phases and elements may have used any of our builds. Put on one zero, their energies agreed within 0.13 meV per atom in nine of ten, but about one magnetic run in fifty ended in another state."}, "notes": ["A learned potential took the relaxation's first steps, and DFT finished it. No distortion of lower symmetry was looked for, except any that an order of spins or orbitals brings, so the crystal may be unstable against one.", "The values with spin–orbit coupling rest on a further run, with no atom moved and the spins started along c. All the others leave it out. With Pa to Cm we haven't tested the coupling's effect on the formation energy against measurement, and it can differ much between functionals and between programs.", "The hull is built from a list of measured and predicted phases of these elements, in the same method. Most of those were relaxed by a learned potential and then loosely by DFT, which in a few left the potential's cell as it was.", "In our tests the cohesive energies of 22 transition metals missed by 0.4 eV per atom on average, and a compound carries its elements' errors in proportion.", "In our tests the cohesive energies of Th to Cm missed by up to 1 eV per atom.", "A label such as O1 counts that element's sites, in the structure's order.", "The formation energy is relative to bcc Rb, α-U, fcc Ir and O₂ molecules.", "Our list of phases has no other structure of this formula, so none was compared.", "Uranium has no stable isotope, so this crystal is radioactive.", "Its gap is called direct or indirect in the zone of the magnetic cell, which is twice as large as the crystal's primitive cell and folds its bands.", "Its two gaps alone don't show whether spin–orbit coupling has inverted the bands.", "The magnetic orders were compared without spin–orbit coupling, which is strong on Ir, and can change which is lowest.", "r²SCAN can choose the wrong magnetic order, or give one to a crystal that really has none."], "caution": "Some of these results are doubtful; see the notes after them.", "structure": {"cell": {"a": 7.869, "c": 17.985}, "sites": [["Rb", "6c", 0, 0, 0.3675], ["U", "9d", 0.5, 0, 0.5], ["Ir", "3a", 0, 0, 0], ["O", "18h", 0.1199, 0.8801, 0.9393], ["O", "18h", 0.1272, 0.8728, 0.1949]], "relaxed_in": "r²SCAN", "before_relaxation": {"source": "a calculated one from the Alexandria database", "space_group": "R-3m", "cell": {"a": 7.915, "c": 18.231}, "sites": [["Rb", "6c", 0, 0, 0.3709], ["U", "9d", 0.5, 0, 0.5], ["Ir", "3a", 0, 0, 0], ["O", "18h", 0.1194, 0.8806, 0.9386], ["O", "18h", 0.1275, 0.8725, 0.1943]]}}, "values": {"formation_energy_eV_per_atom": -2.681, "energy_above_hull_meV_per_atom": 69, "cohesive_energy_eV_per_atom": 5.96, "band_gap_eV": 0.2, "gap_is_direct": false, "least_direct_gap_eV": 0.3, "density_g_per_cm3": 6.56, "volume_Å3_per_atom": 17.86, "magnetic_order": "antiferromagnetic", "kind_of_order_is_decided_in_this_method": true, "net_moment_μB_per_formula_unit": 0.0, "formation_energy_with_spin_orbit_eV_per_atom": -2.739, "band_gap_with_spin_orbit_eV": 0.39, "dimensions_of_bonding": 3, "is_polar": false, "nearest_neighbours_Å": {"Ir–O": 1.97, "U–O": 2.01, "Rb–O": 3.37}, "neighbours": {"Rb": "9 O (3 at 3.37, 3 at 3.38 and 3 at 3.55 Å) [9 more O at 4.01 to 4.03 Å]", "U": "6 O (2 at 2.01 and 4 at 2.12 Å) [UO₆ octahedron]", "Ir": "6 O at 1.97 Å [IrO₆ octahedron]", "O1": "1 Ir at 1.97 Å, 1 U at 2.01 Å and 1 Rb at 3.37 Å", "O2": "2 U at 2.12 Å (137° apart) and 2 Rb at 3.38 and 3.55 Å"}, "shortest_distances_of_other_pairs_Å": {"U–Ir": 3.76, "U–U": 3.93}, "lowest_mixture_of_other_formulas": [{"formula": "Rb2U2O7", "space_group": "Imma", "share_of_atoms": 0.611, "formation_energy_eV_per_atom": -3.064, "structure_is_by_analogy": true}, {"formula": "UO3", "space_group": "I4/mmm", "share_of_atoms": 0.222, "formation_energy_eV_per_atom": -3.24, "structure_is_from": "our own calculations"}, {"formula": "IrO2", "space_group": "P4_2/mnm", "share_of_atoms": 0.167, "formation_energy_eV_per_atom": -0.949, "structure_is_from": "the Materials Project"}], "energy_above_that_mixture_meV_per_atom": 69}, "notes_on_the_results": {"notes": ["Through its 6 O, U shares corners with 4 U (U–O–U 137°) and 2 Ir. Through its 6 O, Ir shares corners with 6 U. That count leaves out Rb.", "The Rb₂U₂O₇ in the mixture lies 12 meV per atom below a measured form, which is in space group P2_1/c (COD 1529012).", "A distortion to a lower symmetry strains the crystal by up to 0.3% and shifts atoms by up to 0.07 Å, which is averaged out in the structure that is given. Before that averaging, Ir has 6 O (4 at 1.95 and 2 at 2.00 Å).", "Without a U, the gap in r²SCAN of a compound with moments on an open d shell can be several times too narrow.", "Spin–orbit coupling takes its largest spin moment from 0.44 to 0.09 μB.", "The two runs' gaps are 0.39 eV with the coupling and 0.23 eV without it. The gap with the coupling is given as it stands, so its difference from the ground state's own gap includes the change of PAW data. The spins' common axis was held where it started, and another may be lower in energy.", "With spin–orbit coupling, Ir's spin density can point many ways within each atom, and r²SCAN has no unique form for that. The run with it takes the locally collinear form, which follows the spin's direction at each point. The gap and Ir's spin can depend strongly on that choice, and on the code. The projected form, which is the DFT code's default and takes only the spin along one axis, tends to give narrower gaps, and the multicollinear form wider ones. None is known to be the most accurate. We haven't tested this form's energies or densities of states against another code."]}, "run_times": {"relaxation_and_ground_state": ["The learned potential PET-OMat, first guess at the structure, which DFT may not use (18 atoms): 12 s on 4 vCPUs (AMD EPYC).", "r²SCAN single point, 4 runs (18 atoms): from 16 s (4×4×4 k-mesh, light settings) to 32 s (4×4×4 k-mesh, spin-polarised, light settings) on 4 vCPUs (Intel Xeon), summing to 92 s.", "r²SCAN single point, 17 runs (spin-polarised): from 10 s (18 atoms, 60 k-points, light settings) to 3.0 min (36 atoms, 200 k-points) on 16 vCPUs, summing to 13 min.", "r²SCAN relaxation, 4 runs (spin-polarised): from 82 s (18 atoms, 5×5×5 k-mesh, 5 steps) to 9.1 min (36 atoms, 36 k-points, 12 steps) on 16 vCPUs (Intel Xeon), summing to 21 min.", "r²SCAN single point with band energies, 3 runs (36 atoms, 75 k-points, spin-polarised): from 1.9 min (bands at 30 k-points) to 3.5 min (bands at 145 k-points) on 16 vCPUs (Intel Xeon), summing to 7.4 min.", "r²SCAN single point with band energies (36 atoms, 24 k-points, bands at 11 k-points, spin-polarised): 68 s on 16 vCPUs (Intel Xeon).", "r²SCAN+SOC single point with band energies (36 atoms, 24 k-points, bands at 11 k-points, with a search for the band edges over many further k-points): 8.7 min on 16 vCPUs (Intel Xeon).", "Together these used 14 vCPU-hours."]}}